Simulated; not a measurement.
{"formula": "MgSO4", "space_group": "Pnma", "property": "Seebeck coefficient against doping and temperature", "of": {"carriers": "electrons"}, "method": {"name": "Boltzmann equation at a constant relaxation time, on HSE06's bands with spin–orbit coupling, as our own script fitted them to its levels and r²SCAN's", "program": "The DFT code and BoltzTraP2 26.3.1", "known_error": "In our only tests with gaps over 1 eV in r²SCAN, on three oxides and TiCoSb, whose gaps reach 2.2 eV, it fell short of all 14 measured coefficients, typically by a third. Our checks add no k-points between the lines that a note describes, so a value can occasionally be off by several times what they show, above all where many bands cross near an edge, as in a supercell."}, "notes": ["Each mass is that of one parabolic band with as many electrons and the same conductivity or Seebeck coefficient.", "The values without an axis are for grains of all orientations side by side.", "While one sign of carrier conducts, the coefficient depends on how the relaxation time changes with energy, and not on its length. The second set of values has scattering in proportion to the density of states, which in doped crystals missed measurements by more, nearly always falling short, and sometimes had the wrong sign.", "The highest power factor is sought among the dopings of 10¹⁷ to 10²¹ per cm³ that give the coefficient the carriers' own sign, and leave the Fermi level within 0.5 eV of the gap.", "Doping only moves the Fermi level in the static crystal's bands, which is crude at 10²¹ per cm³. Phonon drag and polarons are left out, and whether the crystal can be so doped or so heated isn't calculated.", "The remaining notes are on the crystal's structure and ground state.", "The gap in r²SCAN is typically 20 to 30% too narrow, by our tests."], "structure": {"cell": {"a": 8.611, "b": 6.66, "c": 4.756}, "sites": [["Mg", "4a", 0, 0, 0], ["S", "4c", 0.1788, 0.25, 0.476], ["O", "4c", 0.1244, 0.25, 0.7728], ["O", "4c", 0.3529, 0.25, 0.4613], ["O", "8d", 0.1249, 0.0674, 0.3367]], "relaxed_in": "r²SCAN", "starting_structure": "a measured one from the Crystallography Open Database"}, "values": {"net_doping_per_cm3": [1e+18, 1e+19, 1e+20, 1e+21], "seebeck_coefficient_microvolt_per_K": {"300 K": [-404, -214, -69, null], "600 K": [-495, -299, -125, null], "900 K": [-548, -351, -167, null]}, "seebeck_coefficient_with_scattering_by_density_of_states_microvolt_per_K": {"300 K": [-359, -173, -46, null], "600 K": [-448, -254, -89, null], "900 K": [-500, -304, -125, null]}, "seebeck_coefficient_by_axis_microvolt_per_K": {"a": {"300 K": [-404, null, null, null], "600 K": [-494, null, -125, null], "900 K": [-548, -351, -167, null]}, "b": {"300 K": [null, null, -69, null], "600 K": [-494, -299, -124, null], "900 K": [-547, -350, -166, null]}, "c": {"300 K": [-405, -214, -69, null], "600 K": [-495, -299, -125, null], "900 K": [-548, -351, -167, null]}}, "conductivity_over_relaxation_time_1e18_per_ohm_m_s": {"300 K": [0.056, 0.55, 5.4, null], "600 K": [0.054, 0.54, 5.3, null], "900 K": [0.053, 0.53, 5.2, null]}, "conductivity_over_relaxation_time_by_axis_1e18_per_ohm_m_s": {"a": {"300 K": [0.06, null, 5.7, null], "600 K": [0.058, null, 5.7, null], "900 K": [0.057, 0.57, 5.6, null]}, "b": {"300 K": [null, null, 4.9, null], "600 K": [0.05, 0.5, 4.8, null], "900 K": [0.049, 0.48, 4.7, null]}, "c": {"300 K": [0.057, 0.57, 5.5, null], "600 K": [0.056, 0.56, 5.4, null], "900 K": [0.055, 0.54, 5.4, null]}}, "fermi_level_above_the_conduction_band_bottom_eV": {"300 K": [-0.06, 0.01, 0.15, null], "600 K": [-0.17, -0.04, 0.14, null], "900 K": [-0.3, -0.12, 0.11, null]}, "conductivity_mass_in_electron_masses": {"300 K": [0.51, 0.51, 0.52, null], "600 K": [0.52, 0.52, 0.53, null], "900 K": [0.53, 0.53, 0.54, null]}, "seebeck_mass_in_electron_masses": {"300 K": [0.5, 0.5, 0.51, null], "600 K": [0.5, 0.51, 0.51, null], "900 K": [0.51, 0.51, 0.51, null]}, "highest_power_factor_over_relaxation_time_1e10_W_per_m_K2_s": {"300 K": 3.0, "600 K": 8.3, "900 K": 15}, "doping_at_that_power_factor_per_cm3": {"300 K": 3e+19, "600 K": 9e+19, "900 K": 2e+20}, "seebeck_coefficient_at_that_power_factor_microvolt_per_K": {"300 K": -131, "600 K": -132, "900 K": -135}, "gap_of_these_bands_eV": 7.84}, "ground_state": {"method": "r²SCAN", "program": "dft", "energy_above_hull_meV_per_atom": 5, "magnetic_order": "none"}, "notes_on_the_results": {"notes": ["The bands are r²SCAN's, corrected by a fit to HSE06's own levels at 38 k-points. Near the edges the fit misses a point that is left out of it by about 1 meV, on average.", "The bands have a gap of 7.84 eV, against a gap of 6.64 eV in r²SCAN with spin–orbit coupling.", "Within 0.3 eV of their bottom, the conduction bands have minima at Γ (one valley).", "The sums count the calculated bands' states within 1.2 eV of the band edges, with BoltzTraP2's limit on the Fermi function's argument (fd._FD_XMAX) set to 60. For the second set, our script finds the mean squared velocity at each energy in bins of 0.005 meV, on up to eight randomly shifted k-meshes.", "BoltzTraP2 interpolated the bands from 358 k-points that symmetry leaves distinct, and misses further points near the edges by about 1 meV. The crystal's lattice planes lie up to 8.6 Å apart, so each k-point near a band edge was put on a line of 12 across the zone, at right angles to those planes. As a check, the sums were repeated with lines of half as many, and with a Fourier series that is smoother from one line to the next, each time with other random shifts. That changes the given tables of Seebeck coefficients and conductivities by 5% or less, with a coefficient's size taken as at least 86 μV/K and at most 500. Any that it changes by over 5%, or doesn't give, is null, as is an axis's coefficient wherever its conductivity is. So is any mass or power factor that rests on one, or itself changes by over 10%, or whose best doping isn't settled.", "A Seebeck coefficient is also null where the Fermi level would lie over 0.5 eV beyond the gap, which wasn't calculated.", "The remaining notes are on the crystal's structure and ground state.", "The crystal lies 5 meV per atom above another structure of this formula, a measured one (COD 2300128) in space group Cmcm."]}, "run_times": {"this_property": ["r²SCAN+SOC single point with band energies, 4 runs (24 atoms, 36 k-points): from 13 s (bands at 8 k-points) to 49 s (bands at 91 k-points) on 16 vCPUs (AMD EPYC), summing to 1.9 min.", "Gaussian-process model of a hybrid's correction to the bands, 3 runs: 1 to 3 s each on 4 vCPUs (AMD EPYC), summing to 6 s.", "HSE06+SOC single point with band energies, 3 runs (24 atoms, 18 k-points, light settings): from 50 s (bands at 9 k-points) to 67 s (bands at 12 k-points) on 32 vCPUs (AMD EPYC), summing to 3.0 min.", "r²SCAN+SOC single point with band energies, 3 runs (24 atoms, 36 k-points, bands at 80 k-points): 1.9 to 3.1 min each on 16 vCPUs (Intel Xeon), summing to 7.9 min.", "BoltzTraP2, band interpolation and Boltzmann transport, 3 runs (24 atoms, 14 bands): from 28 s (233 irreducible k-points) to 30 s (358 irreducible k-points) on 4 vCPUs (AMD EPYC), summing to 88 s.", "BoltzTraP2, band interpolation and search for valleys (24 atoms, 14 bands, 124 irreducible k-points): 2 s on 4 vCPUs (AMD EPYC).", "Together these used 4.3 vCPU-hours."]}}